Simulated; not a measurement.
{"formula": "PdSO4", "space_group": "C2/c", "property": "self-trapping of a carrier as a small polaron", "of": {"carrier": "hole"}, "method": {"name": "r²SCAN supercell at one k-point, searched from several distortions in PBEsol, with the carrier's self-interaction avoided by taking its energy from an orbital of the distorted, neutral cell and its forces from a run with a twentieth of it", "program": "VASP 6.6.1, with our DFT code for the permittivities", "known_error": "In 34 cases in oxides and halides, of which only three were free holes, it agreed with measurement on whether a carrier traps itself."}, "notes": ["A starting distortion around a single atom was calculated for Pd and O, and for no other element. Much of the valence-band top lies on Pd.", "The remaining notes are on the crystal's structure and ground state.", "In our tests on compounds of Rh, Ir, Pd, Pt or Au with oxygen or a halogen, the gap in r²SCAN was typically 30 to 50% narrower than HSE06's, which may itself be too wide."], "caution": "The crystal's structure or ground state is in some doubt; see the notes after the results.", "values": {"trapping_energy_eV": 0.0}, "structure": {"cell": {"a": 7.471, "b": 6.02, "c": 7.691, "beta": 99.67}, "sites": [["Pd", "4c", 0.25, 0.25, 0], ["S", "4e", 0, 0.0779, 0.25], ["O", "8f", 0.0135, 0.2173, 0.0932], ["O", "8f", 0.1682, 0.0577, 0.7856]], "relaxed_in": "r²SCAN", "starting_structure": "a calculated one from the Materials Project"}, "ground_state": {"method": "r²SCAN", "program": "our DFT code", "energy_above_hull_meV_per_atom": 9, "magnetic_order": "none"}, "notes_on_the_results": {"notes": ["The supercell has 48 atoms, and its images lie 9.6 Å apart. In that cell, at one mean-value k-point, away from Γ, VASP relaxed five starting distortions with PBEsol, in which none bound the hole, and then the likeliest of them with r²SCAN. In r²SCAN, at that k-point, the undistorted cell's highest filled orbital is 82% on Pd and 18% on O, counting only what lies within spheres about the atoms.", "No self-trapped hole was found. From the likeliest starting structure it spread too far to count as localised in both functionals, even when the forces that it exerts on the atoms were artificially increased. So the trapping energy is given as 0. A large polaron, wider than the cell, isn't ruled out.", "The remaining notes are on the crystal's structure and ground state.", "The crystal lies 9 meV per atom above another structure of this formula, one from OQMD in space group P4_2/m."]}, "run_times": {"this_property": ["Our DFT code, r²SCAN single point (12 atoms, 63 k-points): 6 s on 4 vCPUs (Intel Xeon Platinum 8488C).", "Our DFT code, r²SCAN DFPT Γ-point phonons, permittivity and Born charges with their ground state (12 atoms, 147 k-points, further k-points of its own for the field's response): 6.8 min on 4 vCPUs (AMD EPYC 7R43).", "pydefect, finite-size charge corrections, 3 runs: 2 to 3 s each on 4 vCPUs (AMD EPYC), summing to 7 s."]}}